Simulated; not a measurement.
{"formula": "ZrSiO4", "space_group": "I4_1/amd", "property": "a dopant's or impurity's charge states, levels and formation energy", "of": {"defect": "P on Zr's site"}, "series": ["Guests on Zr's site in ZrSiO4 (I4_1/amd)", "P on Zr's site in different crystals"], "results": {"r²SCAN": {"method": {"name": "r²SCAN supercell at one k-point, searched from several starting structures in PBEsol, corrected for its size, and set against HSE06's band edges, with the energies of the states that are stable or nearly so from a larger supercell of 252 atoms", "program": "VASP 6.6.1 for the supercells and the alignment of the band edges, and our DFT code for the host's permittivities, gap in HSE06 and competing phases, with our own scripts for the search, the relaxations and the size correction", "known_error": "As it's run here, 16 levels of single donors were 0.12 eV from measured ones on average, or 39% of their mean depth. It gave no value for 4 more, which may be the harder ones. The tests of the method as it's run here weren't blind: the calculation, and our rules for which values count, were refined after results on those cases had been seen, though nothing was fitted to them. With earlier builds and no larger supercell, a blind test missed our pass mark on 20 donors, whose depths were 0.15 eV from measured ones on average (75% of the mean depth). Formation energies were checked only for 8 interstitial 3d metals in Si, and were 0.43 eV (16%) from measured ones on average, and mostly too low.", "formation_energies": "They are VASP's, all lowered by 0.03 eV, which is our DFT code's difference from it on single points at a charge of −1, each with its own elements. That is because VASP's PAW files here are lighter."}, "values": {"host_band_gap_in_HSE06_eV": 6.45, "stable_charges": [1, -1, -2, -3], "further_charges_may_be_stable": true, "transition_levels": [{"charges": "+1/-1", "above_valence_band_eV": 2.7, "below_conduction_band_eV": 3.75}, {"charges": "-1/-2", "above_valence_band_eV": 6.03, "below_conduction_band_eV": 0.42}, {"charges": "-2/-3", "above_valence_band_eV": 6.24, "below_conduction_band_eV": 0.21}], "formation_energy_with_fermi_level_at_valence_band_top_eV": {"+1": 3.44, "0": 6.22, "-1": 8.84, "-2": 14.87, "-3": 21.11}, "formation_energy_with_fermi_level_in_mid_gap_eV": 5.62, "growth_for_these_energies": {"favours_the_defect": "most", "chemical_potentials_from_elements_at_0_K_eV": {"P": 0.0, "Zr": -4.62}, "in_equilibrium_with": ["elemental P", "solid SiO₂ from the Materials Project", "solid Zr₂O(PO₄)₂ from the Materials Project"]}, "unpaired_electrons": {"+1": 0, "-1": 0, "-2": 1, "-3": 0}, "capture_of_a_carrier": {"charge_before": 1, "captures": "electron", "zero_phonon_line_eV": 3.66, "relaxation_energy_eV": 2.28, "mean_phonon_energy_meV": 76, "huang_rhys_factor": 30.2, "classical_barrier_to_nonradiative_capture_eV": 0.21, "emission_peak_if_radiative_eV": 1.38, "emission_width_at_300_K_eV": 1.03}}, "bader_charges": {"method": "Bader's partition of r²SCAN's density in our DFT code, on VASP's structures and spins, in units of e. They are usually much smaller than formal charges.", "by_the_cell's_charge": {"+1": {"guest": 3.75, "atom_that_it_replaces": 2.77, "nearest_neighbours": [{"element": "O", "count": 5, "mean_charge": -1.58, "in_the_perfect_crystal": -1.52}]}, "−1": {"guest": 2.28, "atom_that_it_replaces": 2.77, "nearest_neighbours": [{"element": "O", "count": 3, "mean_charge": -1.59, "in_the_perfect_crystal": -1.52}]}, "−2": {"guest": 1.48, "atom_that_it_replaces": 2.77, "nearest_neighbours": [{"element": "O", "count": 2, "mean_charge": -1.56, "in_the_perfect_crystal": -1.52}]}, "−3": {"guest": 0.91, "atom_that_it_replaces": 2.77, "nearest_neighbours": [{"element": "O", "count": 2, "mean_charge": -1.54, "in_the_perfect_crystal": -1.52}]}}}, "second_code": {"method": "Our DFT code repeated the stable states in r²SCAN as single points on VASP's structures and spins, with its own PAW files and its own energies of the elements. It then searched each for a lower electronic state, with the spin free and the atoms held. The structures, the band edges, any change in a larger supercell and any hydrogen-like estimate are taken from the first calculation, so those aren't checked.", "levels_above_valence_band": {"(+1/−1)": {"VASP_eV": 2.7, "dft_eV": 2.72, "difference_as_percent_of_the_gap": 0.3}, "(−1/−2)": {"VASP_eV": 6.03, "dft_eV": 6.07, "difference_as_percent_of_the_gap": 0.6}, "(−2/−3)": {"VASP_eV": 6.24, "dft_eV": 6.22, "difference_as_percent_of_the_gap": -0.3}}, "formation_energy_from_the_elements_in_mid_gap": {"VASP_eV": 10.27, "dft_eV": 10.24, "difference_as_percent": -0.3}, "search_by_charge": {"+1": "It found no state more than 0.05 eV lower.", "−1": "It found no state more than 0.05 eV lower.", "−2": "It found no state more than 0.05 eV lower.", "−3": "It found no state more than 0.05 eV lower."}}, "g0w0": {"method": "Our DFT code ran G₀W₀ from r²SCAN, without spin–orbit coupling, on the host's own cell, with a k-mesh of 3×3×3, and on the defect's closed shells, with the supercell's 96 sites and one k-point. A closed shell's quasiparticle gives the level with the atoms held, and our own code corrects that for the cell's size, taking its charge as a point. VASP's energy of the relaxation that follows is added where an electron leaves, and subtracted where one arrives. A level that takes several electrons at once is the mean of its steps. These levels weren't converged in the cell's size or checked against measurements, and a d or f level can depend strongly on the functional from which G₀W₀ starts.", "host's_gap_eV": 7.19, "levels": {"(+1/−1)": {"r²SCAN's_level_as_percent_of_HSE06's_gap": 42, "G₀W₀'s_level_above_its_valence_band_eV": 2.93, "as_percent_of_its_gap": 41, "steps": [{"from_charge": 1, "to_charge": 0, "G₀W₀'s_level_with_the_atoms_held_eV": 5.46, "r²SCAN's_relaxation_energy_eV": 2.28, "change_in_a_larger_supercell_eV": 0.06}, {"from_charge": -1, "to_charge": 0, "G₀W₀'s_level_with_the_atoms_held_eV": 1.53, "r²SCAN's_relaxation_energy_eV": 1.03, "change_in_a_larger_supercell_eV": 0.07}]}, "(−1/−2)": {"r²SCAN's_level_as_percent_of_HSE06's_gap": 94, "no_value_in_G₀W₀": "Some of the charge went to a band."}, "(−2/−3)": {"r²SCAN's_level_as_percent_of_HSE06's_gap": 97, "G₀W₀'s_level_above_its_valence_band_eV": 6.54, "as_percent_of_its_gap": 91, "steps": [{"from_charge": -3, "to_charge": -2, "G₀W₀'s_level_with_the_atoms_held_eV": 4.58, "r²SCAN's_relaxation_energy_eV": 2.06, "change_in_a_larger_supercell_eV": -0.1}]}}}}, "HSE06": {"method": {"name": "HSE06 supercell at one k-point, with the atoms relaxed from where r²SCAN left them after a search in PBEsol, and also from where the other hybrid did, and corrected for its size, with r²SCAN's changes of energy in a larger supercell of 252 atoms", "program": "Our DFT code, after the semilocal runs in VASP 6.6.1, with our own scripts for the search, the relaxations and the size correction", "known_error": "As it's run here, 19 levels of single donors were 0.10 eV from measured ones on average, or 32% of their mean depth. It gave no value for 1 more, which may be the harder ones. The tests of the method as it's run here weren't blind: the calculation, and our rules for which values count, were refined after results on those cases had been seen, though nothing was fitted to them. With an earlier build of VASP, no larger supercell and the atoms held, a blind test missed our pass mark on 20 donors, whose depths were 0.13 eV from measured ones on average (59% of the mean depth)."}, "values": {"host_band_gap_eV": 6.46, "stable_charges": [1, -1, -2, -3], "transition_levels": [{"charges": "+1/-1", "above_valence_band_eV": 2.74, "below_conduction_band_eV": 3.72}, {"charges": "-1/-2", "above_valence_band_eV": 6.17, "below_conduction_band_eV": 0.29}, {"charges": "-2/-3", "above_valence_band_eV": 6.22, "below_conduction_band_eV": 0.23}]}}, "DD-RSH-CAM": {"method": {"name": "DD-RSH-CAM supercell at one k-point, with the atoms relaxed from where r²SCAN left them after a search in PBEsol, and also from where the other hybrid did, and corrected for its size, with r²SCAN's changes of energy in a larger supercell of 252 atoms", "program": "Our DFT code, after the semilocal runs in VASP 6.6.1, with our own scripts for the search, the relaxations and the size correction", "known_error": "As it's run here, 20 levels of single donors were 0.15 eV from measured ones on average, or 50% of their mean depth, and mostly too deep. The tests of the method as it's run here weren't blind: the calculation, and our rules for which values count, were refined after results on those cases had been seen, though nothing was fitted to them. With an earlier build of VASP, no larger supercell and the atoms held, a blind test missed our pass mark on 17 donors, whose depths were 0.19 eV from measured ones on average (79% of the mean depth)."}, "values": {"host_band_gap_eV": 8.0, "stable_charges": [1, -1, -2, -3], "transition_levels": [{"charges": "+1/-1", "above_valence_band_eV": 3.72, "below_conduction_band_eV": 4.28}, {"charges": "-1/-2", "above_valence_band_eV": 7.28, "below_conduction_band_eV": 0.72}, {"charges": "-2/-3", "above_valence_band_eV": 7.43, "below_conduction_band_eV": 0.57}]}}}, "agreement": "The functionals r²SCAN, HSE06 and DD-RSH-CAM agree that this defect can turn positive (a donor level) or negative (an acceptor level), and that it is stable at a charge of +1, −1, −2 and −3. A level counts here however deep it is, and needn't dope the crystal. Further charges may be stable in r²SCAN. Of the levels that can be compared, (−1/−2) differs most: r²SCAN, HSE06 and DD-RSH-CAM put it 93%, 96% and 91% of the way up their gaps, and differ by 5% of the gap. These results aren't independent: the hybrids start from r²SCAN's structures and spins, or from each other's, and try no other charge, and r²SCAN takes HSE06's band edges.", "formation_energy_from_the_elements_in_mid_gap": {"about": "The guest comes from its element at 0 K, and any atom that it replaces returns to its own, so no compound limits their chemical potentials. The Fermi level is in the middle of HSE06's gap, and each method has its own lowest charge there. The elements have r²SCAN's structures and magnetic orders in each method, but for weak moments and moves worth under 0.05 eV, and any change that r²SCAN found in a larger supercell is added in each. Unless it's noted otherwise, the r²SCAN and rev-vdW-DF2 values are VASP's, shifted by our DFT code's difference from it on single points in r²SCAN. The HSE06 value comes from the same code and supercells as its levels, with no dispersion forces. The rev-vdW-DF2 value comes from single points in VASP on r²SCAN's structures and spins, at each charge within 0.5 eV of the lowest in r²SCAN. HSE06's and rev-vdW-DF2's formation energies haven't been checked against measurements. HSE06's value rests on elemental Zr, and a hybrid is poorly suited to a metal with partly filled d bands.", "r²SCAN": {"program": "VASP, shifted towards our DFT code", "charge": -1, "energy_eV": 10.24}, "HSE06": {"program": "our DFT code", "charge": -1, "energy_eV": 9.98, "by_charge_with_fermi_level_at_valence_band_top_eV": {"+1": 7.74, "−1": 13.21, "−2": 19.38, "−3": 25.6}}, "rev-vdW-DF2": {"program": "VASP, shifted towards our DFT code", "charge": -1, "energy_eV": 9.49}, "agreement": {"on_the_sign": "they agree", "spread_eV": 0.75, "spread_as_percent_of_the_mean_size": 8}}, "explaining_quantities": {"about": "These are for the first supercell, and the charges that came out stable, except those whose energy is only an estimate. Each functional relaxes from the last one's structure, and stops once it's predicted to gain under 8 meV more (16 in r²SCAN, after its first step), so distances may be a few hundredths of an Å off its own minimum, or still the last one's. One k-point can split bonds that should be equal, by as much as 6% for a soft centre in a narrow gap, and so a splitting of that size doesn't show a real distortion. A guest's move off its site may be false too. Orbitals are Kohn–Sham ones at the supercell's one k-point, which misses the band edges, and count from that functional's own valence-band top with no correction for the cell's charge, so they aren't transition levels. The nearest atoms needn't all be bonded.", "host_band_edges_on_r²SCAN's_structure_with_the_mean_potentials_aligned": {"r²SCAN": {"valence_band_top_eV": 0.0, "conduction_band_bottom_eV": 5.23}, "HSE06": {"valence_band_top_eV": -0.82, "conduction_band_bottom_eV": 5.63}}, "host_static_permittivity_in_r²SCAN_principal_values": [11.9, 12.6, 12.6], "r²SCAN": {"moments_and_shares": "within VASP's atomic spheres", "nearest_atoms_of_the_replaced_atom_Å": {"O": [2.13, 2.13, 2.13, 2.13, 2.28, 2.28, 2.28, 2.28]}, "by_charge": {"+1": {"nearest_atoms_Å": {"O": [1.61, 1.66, 1.66, 1.66, 1.82, 2.78, 3.12], "Si": [2.5]}, "guest_off_its_site_Å": 0.83, "largest_move_of_a_host_atom_Å": 0.5, "the_cell's_moment_μB": 0, "highest_filled_orbital": {"eV": 0.22, "percent_on_the_guest": 0}, "lowest_empty_orbital": {"eV": 3.76, "percent_on_the_guest": 41}}, "-1": {"nearest_atoms_Å": {"O": [1.72, 1.72, 1.77, 2.53, 2.55, 2.58, 2.75], "Si": [2.83]}, "guest_off_its_site_Å": 0.59, "largest_move_of_a_host_atom_Å": 0.25, "the_cell's_moment_μB": 0, "highest_filled_orbital": {"eV": 1.3, "percent_on_the_guest": 38}, "lowest_empty_orbital": {"eV": 5.15, "percent_on_the_guest": 0}}, "-2": {"nearest_atoms_Å": {"O": [1.81, 1.81, 2.51, 2.51, 2.52, 2.52, 2.69, 2.7]}, "guest_off_its_site_Å": 0.38, "largest_move_of_a_host_atom_Å": 0.36, "the_cell's_moment_μB": 1, "moment_on_the_guest_μB": 0.42, "highest_filled_orbital": {"eV": 3.92, "percent_on_the_guest": 58}, "lowest_empty_orbital": {"eV": 5.21, "percent_on_the_guest": 1}}, "-3": {"nearest_atoms_Å": {"O": [1.81, 1.89, 2.46, 2.59, 2.62, 2.75, 2.81], "Si": [2.48]}, "guest_off_its_site_Å": 0.5, "largest_move_of_a_host_atom_Å": 0.92, "the_cell's_moment_μB": 0, "highest_filled_orbital": {"eV": 3.52, "percent_on_the_guest": 46}, "lowest_empty_orbital": {"eV": 5.24, "percent_on_the_guest": 0}}}}, "HSE06": {"moments_and_shares": "Hirshfeld's and Voronoi's, in our DFT code", "nearest_atoms_of_the_replaced_atom_Å": {"O": [2.14, 2.14, 2.14, 2.14, 2.27, 2.27, 2.27, 2.27]}, "by_charge": {"+1": {"nearest_atoms_Å": {"O": [1.62, 1.65, 1.65, 1.66, 1.82, 2.85, 3.17], "Si": [2.49]}, "guest_off_its_site_Å": 0.86, "largest_move_of_a_host_atom_Å": 0.52, "the_cell's_moment_μB": 0, "highest_filled_orbital": {"eV": 0.21, "percent_on_the_guest": 0}, "lowest_empty_orbital": {"eV": 5.13, "percent_on_the_guest": 41}}, "-1": {"nearest_atoms_Å": {"O": [1.71, 1.72, 1.75, 2.56, 2.58, 2.59, 2.78], "Si": [2.83]}, "guest_off_its_site_Å": 0.6, "largest_move_of_a_host_atom_Å": 0.27, "the_cell's_moment_μB": 0, "highest_filled_orbital": {"eV": 1.4, "percent_on_the_guest": 40}, "lowest_empty_orbital": {"eV": 6.39, "percent_on_the_guest": 0}}, "-2": {"nearest_atoms_Å": {"O": [1.78, 1.78, 2.52, 2.52, 2.57, 2.57, 2.71, 2.71]}, "guest_off_its_site_Å": 0.42, "largest_move_of_a_host_atom_Å": 0.38, "the_cell's_moment_μB": 1, "moment_on_the_guest_μB": 0.62, "highest_filled_orbital": {"eV": 4.26, "percent_on_the_guest": 57}, "lowest_empty_orbital": {"eV": 6.41, "percent_on_the_guest": 3}}, "-3": {"nearest_atoms_Å": {"O": [1.79, 1.89, 2.51, 2.58, 2.65, 2.76, 2.79], "Si": [2.49]}, "guest_off_its_site_Å": 0.52, "largest_move_of_a_host_atom_Å": 0.91, "the_cell's_moment_μB": 0, "highest_filled_orbital": {"eV": 3.86, "percent_on_the_guest": 48}, "lowest_empty_orbital": {"eV": 6.44, "percent_on_the_guest": 0}}}}, "DD-RSH-CAM": {"moments_and_shares": "Hirshfeld's and Voronoi's, in our DFT code", "nearest_atoms_of_the_replaced_atom_Å": {"O": [2.14, 2.14, 2.14, 2.14, 2.27, 2.27, 2.27, 2.27]}, "by_charge": {"+1": {"nearest_atoms_Å": {"O": [1.59, 1.62, 1.62, 1.65, 1.81, 2.95], "Si": [2.47], "Zr": [3.13]}, "guest_off_its_site_Å": 0.91, "largest_move_of_a_host_atom_Å": 0.57, "the_cell's_moment_μB": 0, "highest_filled_orbital": {"eV": 0.22, "percent_on_the_guest": 0}, "lowest_empty_orbital": {"eV": 7.12, "percent_on_the_guest": 39}}, "-1": {"nearest_atoms_Å": {"O": [1.67, 1.7, 1.71, 2.6, 2.62, 2.67, 2.87], "Si": [2.82]}, "guest_off_its_site_Å": 0.67, "largest_move_of_a_host_atom_Å": 0.3, "the_cell's_moment_μB": 0, "highest_filled_orbital": {"eV": 1.8, "percent_on_the_guest": 46}, "lowest_empty_orbital": {"eV": 7.9, "percent_on_the_guest": 0}}, "-2": {"nearest_atoms_Å": {"O": [1.74, 1.74, 2.52, 2.52, 2.67, 2.67, 2.75, 2.75]}, "guest_off_its_site_Å": 0.49, "largest_move_of_a_host_atom_Å": 0.4, "the_cell's_moment_μB": 1, "moment_on_the_guest_μB": 0.62, "highest_filled_orbital": {"eV": 4.71, "percent_on_the_guest": 58}, "lowest_empty_orbital": {"eV": 7.92, "percent_on_the_guest": 2}}, "-3": {"nearest_atoms_Å": {"O": [1.74, 1.88, 2.6, 2.65, 2.73, 2.75, 2.76], "Si": [2.53]}, "guest_off_its_site_Å": 0.59, "largest_move_of_a_host_atom_Å": 0.88, "the_cell's_moment_μB": 0, "highest_filled_orbital": {"eV": 4.55, "percent_on_the_guest": 50}, "lowest_empty_orbital": {"eV": 7.93, "percent_on_the_guest": 0}}}}}, "structure": {"host": {"relaxed_in": "r²SCAN", "relaxed_by": "our DFT code", "origin_choice": 2, "cell": {"a": 6.623, "c": 5.988}, "sites": [["Zr", "4a", 0, 0.75, 0.125], ["Si", "4b", 0, 0.25, 0.375], ["O", "16h", 0, 0.066, 0.1958]], "starting_structure": "a measured one from the Crystallography Open Database"}, "defect_in_r²SCAN": {"supercell_vectors_Å": [[6.623, -6.623, 5.988], [6.623, 6.623, 5.988], [-6.623, -6.623, 5.988]], "the_16_nearest_atoms_from_the_guest_by_charge_Å": {"+1": [["O", 0.85, 0.0, 1.36], ["O", 1.34, 0.0, -0.97], ["O", -0.28, 1.63, -0.18], ["O", -0.28, -1.63, -0.18], ["O", -1.41, 0.0, 1.15], ["Si", -0.43, 0.0, 2.46], ["O", -2.56, 0.0, -1.08], ["O", -0.44, 1.33, -2.79], ["O", -0.44, -1.32, -2.79], ["Zr", 3.06, 0.0, 0.89], ["Si", -0.41, 3.07, 0.8], ["Si", -0.41, -3.07, 0.8], ["Si", 2.65, 0.0, -2.14], ["O", 2.85, -2.06, 0.37], ["O", 2.85, 2.06, 0.37], ["O", -0.44, 1.23, 3.45]], "-1": [["O", 1.69, 0.2, -0.21], ["O", -0.13, -1.62, 0.57], ["O", -0.21, -0.71, -1.61], ["O", 0.99, 0.39, 2.29], ["O", -2.52, 0.36, -0.16], ["O", -0.27, 1.78, -1.85], ["O", -0.27, 2.67, 0.62], ["Si", -0.31, 0.5, -2.77], ["O", -1.63, 0.42, 2.36], ["Zr", -0.3, -2.96, -1.3], ["Si", 2.97, 0.39, -1.26], ["Si", -0.31, 0.45, 3.23], ["Si", -0.27, -2.82, 1.73], ["O", 1.79, -2.88, -0.84], ["Zr", 2.97, 0.42, 1.8], ["O", 3.0, -1.67, 1.32]], "-2": [["O", 1.77, 0.13, -0.34], ["O", -0.13, -1.77, 0.34], ["O", -2.47, 0.22, -0.37], ["O", -0.22, 2.47, 0.37], ["O", -0.26, -1.13, -2.23], ["O", 1.13, 0.26, 2.24], ["O", -1.59, 0.24, 2.16], ["O", -0.25, 1.59, -2.16], ["Si", -0.28, 0.26, -3.03], ["Si", -0.26, 0.28, 3.03], ["Si", 2.97, 0.24, -1.48], ["Si", -0.24, -2.97, 1.48], ["Zr", -0.26, -3.04, -1.56], ["Zr", 3.04, 0.26, 1.56], ["O", 3.04, -1.83, 1.09], ["O", 1.83, -3.05, -1.08]], "-3": [["O", -0.12, -1.8, 0.06], ["O", 1.81, 0.17, -0.52], ["O", -0.17, 2.45, 0.08], ["Si", -0.14, 0.27, 2.46], ["O", -1.7, 0.33, 1.93], ["O", -2.51, 0.26, -0.69], ["O", -0.21, -1.08, -2.52], ["O", 1.5, 0.39, 2.34], ["O", -0.22, 1.6, -2.5], ["Si", -0.22, -3.02, 1.16], ["Si", -0.26, 0.27, -3.38], ["Zr", 3.17, 0.29, 1.26], ["Si", 2.94, 0.26, -1.75], ["Zr", -0.24, -2.98, -1.89], ["O", 3.09, -1.82, 0.77], ["Zr", -3.5, 0.29, 1.14]]}}}, "notes": {"on all the methods": ["Charges from +1 to −3 were calculated, in a supercell of 96 atoms whose images lie 11.1 Å apart. There, at one mean-value k-point, away from Γ, VASP relaxed 85 defect structures with PBEsol, and then, with r²SCAN, the best at each charge that the defect held. A relaxation stops, often at its first step in the second functional, once it is predicted to gain under 4 meV more in the first or 8 meV in the second (16 after its first step), and that gain is counted. One that runs out of steps may have up to 50 meV left. The size correction (after Kumagai and Oba) uses a static permittivity of 11.9 to 12.6 by axis. Of the structures in PBEsol, 52 began from random distortions, at charges of +1, 0, −1, −2 and −3, and ten of these came to no usable end. Where PBEsol left other forms near the best there, the lowest few were relaxed in r²SCAN too. Last, nine in PBEsol began from the best structure of a nearby charge. That stage, with its finds carried to nearby charges, lowered the first supercell's own state by 0.45 eV at +1 and 0.12 eV at 0.", "Only the nearest neighbours are listed, so longer bonds may be left out.", "Every value leaves out spin–orbit coupling, which in r²SCAN hardly changes the host's gap.", "The host was relaxed with its symmetry kept. On a coarser k-mesh that both codes took, VASP's gap with the supercell's PAW files differs from our DFT code's in HSE06 by +0.007 eV (+0.1%), and in DD-RSH-CAM by +0.024 eV (+0.3%).", "DD-RSH-CAM's share of exact exchange comes from the electronic permittivity in r²SCAN, and wasn't made self-consistent. Fitted to the screening in the random-phase approximation on r²SCAN's bands, its inverse range is 1.47 Å⁻¹.", "The search can still miss a lower structure. In 91 settled defects of a random sample, twelve further random starting structures at each charge that they held lowered the least energy at some Fermi level by over 0.1 eV in 11, in r²SCAN's first supercell. The median of those falls was 0.4 eV (17% of the gap), and the largest 1.9 eV. Counting unstable charges too, 27 of 424 states fell by over 0.1 eV. This record's values include no such further random structures.", "At a charge of +1 and 0, the stage with random starts replaced the search's earlier state, for a gain of under 0.5 eV. That earlier state didn't go on to any larger supercell or hybrid, where it could be the lower. ", "To scale any error here, 0.1 eV is 1.6% of this crystal's gap in HSE06. The tests and other runs of ours that the methods' notes cite mostly used earlier builds of the programs."], "on r²SCAN": ["Aligned by the mean electrostatic potential, HSE06's valence-band top lies 0.82 eV below r²SCAN's, and its conduction-band bottom 0.40 eV above r²SCAN's, whose gap is 5.23 eV with the supercell's settings. Unless it is said below, a deep level stays put while those edges move, so its depth changes by that edge's shift.", "With r²SCAN, VASP also relaxed the states that are stable or nearly so in a larger supercell, of 252 atoms whose images lie 14.5 Å apart, and corrected them likewise. That changed their energies by −0.04 eV at +1, +0.01 eV at 0, +0.08 eV at −1, +0.10 eV at −2 and −0.01 eV at −3. The results include those changes, while the structures and the relaxation that follows a capture are the first cell's. Any other charge takes the change of the nearest one that was repeated. Counting from the valence-band top, the first cell alone gave (+1/−1) at 2.64 eV; (−1/−2) at 6.02 eV; (−2/−3) at 6.34 eV. A still larger cell might move (−2/−3) by up to as much again, either way.", "The level (+1/−1) takes more than one electron at once, but there the charge 0 lies 0.08 eV higher, so near that a negative U isn't shown.", "At a charge of +1, it has 5 O at 1.61 to 1.82 Å, where Zr had 8 O at 2.14 to 2.27 Å (of which 3 O are now 2.78 to 3.12 Å away), and lies 0.8 Å off the site. At a charge of −1, it has 3 O at 1.72 to 1.77 Å, where Zr had 8 O at 2.14 to 2.27 Å (of which 5 O are now 2.53 to 2.90 Å away), and lies 0.6 Å off the site. At a charge of −2, with one unpaired electron and 64% of the atoms' spin on one P, it has 2 O at 1.81 Å, where Zr had 8 O at 2.14 to 2.27 Å (of which 6 O are now 2.51 to 2.70 Å away), and lies 0.4 Å off the site. At a charge of −3, it has 2 O at 1.81 to 1.89 Å, where Zr had 8 O at 2.14 to 2.27 Å (of which 6 O are now 2.46 to 2.97 Å away), and lies 0.5 Å off the site, and one O atom has moved 0.9 Å away from the defect's site.", "At a charge of +1 the defect can capture an electron from the conduction-band bottom, which frees 3.66 eV. The atoms then move, by 3.8 amu^½ Å in mass-weighted distance, and give 2.28 eV to phonons, so the emission peaks at 1.38 eV. Of that relaxation, 0.33 eV is the correction for the cell's size, mostly for the ions' polarisation beyond it. The motion and its forces are only those within the cell. By the forces that set off that motion, the phonons' mean energy is 76 meV, and so the Huang–Rhys factor is 30. That makes the band 0.98 eV wide at half its height in the cold, and 1.03 eV at 300 K. The two states' parabolas cross 0.21 eV up, which is the classical barrier to capture without light. Any error in HSE06's gap passes into these energies. This capture is at the level (+1/0), 2.78 eV above the valence-band top and 3.66 eV below the conduction-band bottom. That isn't among the levels above, since the state at a charge of 0 misses being stable by 0.08 eV where it comes nearest. In that state, with one unpaired electron and 46% of the atoms' spin on one P, it has 5 O at 1.64 to 2.17 Å, where Zr had 8 O at 2.14 to 2.27 Å (of which 3 O are now 2.75 to 2.99 Å away), and lies 0.7 Å off the site. Stiff modes rule the phonons' mean energy, so the Huang–Rhys factor is a lower bound. The electron is taken from its band's edge, though by this method it first traps itself in this crystal, by 0.57 eV, which would lower the zero-phonon line by as much. In our tests of an earlier version of this method in GaN, emission peaks were 0.15 to 0.9 eV too low, or 4 to 26% of its gap.", "That near the conduction-band bottom, and at so high a charge, (−2/−3) may not lie in the gap at all, given the error of the correction for the cell's size.", "O₂ is taken as no richer than at 1000 K and 1 bar, and all else is at 0 K.", "The size correction reaches 1.5 eV in the first supercell, so the energy at a charge of −3 is less sure. The level (−2/−3) lies inside r²SCAN's own conduction band, and would leave the gap if it moved with that edge to HSE06's. By this method, the last electron at a charge of −2 and −3 is bound hardly more deeply, if at all, than one that traps itself in the perfect crystal, which gains 0.57 eV with its self-interaction avoided. So it may belong or pass to the host, and those charges may not be stable. The charge −2 is stable by only 0.10 eV, which is within this method's error, so it may not be stable at all. HSE06 often makes so wide a gap too narrow, by a few tenths of an eV or, in the widest, by over 2 eV, so levels may lie further from one edge or both than is given, and one just inside the true gap may be missed. The edges' error also passes into the formation energies of charged states, and of those with a shallow or localised carrier.", "The chemical potentials rest on energies at 0 K in r²SCAN, by our DFT code, of the elements, the host and any competing phases, each relaxed within its symmetry and searched for lower magnetic states in small cells. Those phases were picked from lists of known and predicted crystals by earlier calculations and learned potentials' estimates, so one may have been missed. Unmeasured cells that seem to be only the host with a little of the guest weren't counted."], "on HSE06": ["Our DFT code then relaxed the perfect cell and six of the defect's structures in HSE06, on the same lattice. The perfect cell's atoms moved by up to 0.01 Å, which gained 0.01 eV, and the defect's structures were given the same moves beforehand. The valence-band top and the gap of 6.46 eV are HSE06's by our DFT code for the crystal's own cell, whose atoms were relaxed likewise, but on a k-mesh and with its symmetry kept. That widened the gap by 0.01 eV.", "At each structure's end our DFT code searched for a lower electronic state, with the net spin free. The atoms were held in that search, so it can miss a state that is lower only once they have moved. For the states that count it found none more than 0.03 eV lower.", "At a charge of 0 the defect was also relaxed from the structure and spin that it has in DD-RSH-CAM, which gave no clearly lower state that it holds tightly.", "With r²SCAN, VASP also relaxed the states that are stable or nearly so in a larger supercell, of 252 atoms whose images lie 14.5 Å apart, and corrected them likewise. That changed their energies by −0.04 eV at +1, +0.01 eV at 0, +0.08 eV at −1, +0.10 eV at −2 and −0.01 eV at −3. HSE06 wasn't run in that cell, and its energies at those charges are given the same changes. A still larger cell might move a level by up to as much again, either way. Any other charge takes the change of the nearest one that was repeated.", "As the Fermi level rises through the gap, the defect's charge goes from +1 to −1, then −2, then −3. (+1/−1) lies 2.74 eV above the valence-band top and 3.72 eV below the conduction-band bottom. It takes more than one electron at once (negative U), and there the charge 0 lies 0.31 eV higher. (−1/−2) lies 6.17 eV above the valence-band top and 0.29 eV below the conduction-band bottom. (−2/−3) lies 6.22 eV above the valence-band top and 0.23 eV below the conduction-band bottom.", "Counting from the valence-band top, the study from r²SCAN's energies, in HSE06's gap of 6.45 eV on r²SCAN's structure, has (+1/−1) at 2.70 eV; (−1/−2) at 6.03 eV; (−2/−3) at 6.24 eV.", "At a charge of +1, it has 5 O at 1.62 to 1.82 Å, where Zr had 8 O at 2.14 to 2.27 Å (of which 3 O are now 2.85 to 3.17 Å away), and lies 0.9 Å off the site. At a charge of −1, it has 3 O at 1.71 to 1.75 Å, where Zr had 8 O at 2.14 to 2.27 Å (of which 5 O are now 2.56 to 2.93 Å away), and lies 0.6 Å off the site. At a charge of −2, with one unpaired electron and 62% of the atoms' spin on one P, it has 2 O at 1.78 Å, where Zr had 8 O at 2.14 to 2.27 Å (of which 6 O are now 2.52 to 2.71 Å away), and lies 0.4 Å off the site. At a charge of −3, it has 2 O at 1.79 to 1.89 Å, where Zr had 8 O at 2.14 to 2.27 Å (of which 6 O are now 2.51 to 3.01 Å away), and lies 0.5 Å off the site, and one O atom has moved 0.9 Å away from the defect's site.", "The defect's own relaxation in HSE06 gained 0.05 eV at +1, 0.03 eV at 0, 0.02 eV at −1, 0.04 eV at −2 and 0.03 eV at −3.", "The following capture's numbers are only for information, and aren't settled, since one of its two states isn't counted as stable. At a charge of +1 the defect can capture an electron from the conduction-band bottom, which frees 3.41 eV. The atoms then move, by 3.9 amu^½ Å in mass-weighted distance, and give 2.32 eV to phonons, so the emission peaks at 1.09 eV. Of that relaxation, 0.34 eV is the correction for the cell's size, mostly for the ions' polarisation beyond it. The motion and its forces are only those within the cell. By the forces that set off that motion, the phonons' mean energy is 76 meV, and so the Huang–Rhys factor is 31. That makes the band 0.99 eV wide at half its height in the cold, and 1.04 eV at 300 K. The two states' parabolas cross 0.13 eV up, which is the classical barrier to capture without light. Any error in HSE06's gap passes into these energies. This capture is at the level (+1/0), 3.04 eV above the valence-band top and 3.41 eV below the conduction-band bottom. That isn't among the levels above, since the state at a charge of 0 misses being stable by 0.31 eV where it comes nearest. In that state, with one unpaired electron and 48% of the atoms' spin on one P, it has 5 O at 1.65 to 2.20 Å, where Zr had 8 O at 2.14 to 2.27 Å (of which 3 O are now 2.78 to 3.01 Å away), and lies 0.7 Å off the site.", "That near the conduction-band bottom, and at so high a charge, (−1/−2) and (−2/−3) may not lie in the gap at all, given the error of the correction for the cell's size.", "The charge −2 is stable by only 0.02 eV, which is within this method's error, so it may not be stable at all. In the study in r²SCAN, the last electron at a charge of −2 and −3 is bound hardly more deeply, if at all, than one that traps itself in the perfect crystal, which gains 0.57 eV with its self-interaction avoided. So it may belong or pass to the host, and those charges may not be stable. HSE06 often makes so wide a gap too narrow, by a few tenths of an eV or, in the widest, by over 2 eV, so levels may lie further from one edge or both than is given, and one just inside the true gap may be missed."], "on DD-RSH-CAM": ["Our DFT code then relaxed the perfect cell and six of the defect's structures in DD-RSH-CAM, on the same lattice. The perfect cell's atoms moved by up to 0.01 Å, which gained 0.12 eV, and the defect's structures were given the same moves beforehand. The valence-band top and the gap of 8.00 eV are DD-RSH-CAM's by our DFT code for the crystal's own cell, whose atoms were relaxed likewise, but on a k-mesh and with its symmetry kept. That narrowed the gap by 0.01 eV. DD-RSH-CAM's share of exact exchange falls from 100% at short range to 26% at long range, which is the inverse of the crystal's electronic permittivity, and is half way between at 0.3 Å. Where a band edge is made of d levels whose shell isn't full, DD-RSH-CAM's gap can be far too wide: by 1 to 3 eV in the monoxides from MnO to NiO (Liu et al., 2020, J. Phys.: Condens. Matter 32, 015502). In our tests it is 0.7 eV too wide in TiO₂, whose shell is empty, and in LiCoO₂, whose cobalt has no moment, it is 6.5 eV where HSE06 gives 4.2.", "At each structure's end our DFT code searched for a lower electronic state, with the net spin free. The atoms were held in that search, so it can miss a state that is lower only once they have moved. For the states that count it found none more than 0.03 eV lower.", "At a charge of 0 the defect was also relaxed from the structure and spin that it has in HSE06, which gave no clearly lower state that it holds tightly.", "With r²SCAN, VASP also relaxed the states that are stable or nearly so in a larger supercell, of 252 atoms whose images lie 14.5 Å apart, and corrected them likewise. That changed their energies by −0.04 eV at +1, +0.01 eV at 0, +0.08 eV at −1, +0.10 eV at −2 and −0.01 eV at −3. DD-RSH-CAM wasn't run in that cell, and its energies at those charges are given the same changes. A still larger cell might move a level by up to as much again, either way. Any other charge takes the change of the nearest one that was repeated.", "As the Fermi level rises through the gap, the defect's charge goes from +1 to −1, then −2, then −3. (+1/−1) lies 3.72 eV above the valence-band top and 4.28 eV below the conduction-band bottom. It takes more than one electron at once (negative U), and there the charge 0 lies 0.34 eV higher. (−1/−2) lies 7.28 eV above the valence-band top and 0.72 eV below the conduction-band bottom. (−2/−3) lies 7.43 eV above the valence-band top and 0.57 eV below the conduction-band bottom.", "Counting from the valence-band top, the study from r²SCAN's energies, in HSE06's gap of 6.4 eV, has (+1/−1) at 2.70 eV; (−1/−2) at 6.03 eV; (−2/−3) at 6.24 eV. That puts (+1/−1) 3.75 eV, (−1/−2) 0.42 eV and (−2/−3) 0.21 eV below HSE06's conduction-band bottom.", "At a charge of +1, it has 5 O at 1.59 to 1.81 Å, where Zr had 8 O at 2.15 to 2.26 Å (of which 3 O are now 2.95 to 3.20 Å away), and lies 0.9 Å off the site. At a charge of −1, it has 3 O at 1.67 to 1.71 Å, where Zr had 8 O at 2.15 to 2.26 Å (of which 5 O are now 2.60 to 2.99 Å away), and lies 0.7 Å off the site. At a charge of −2, with one unpaired electron and 63% of the atoms' spin on one P, it has 2 O at 1.74 Å, where Zr had 8 O at 2.15 to 2.26 Å (of which 6 O are now 2.52 to 2.75 Å away), and lies 0.5 Å off the site. At a charge of −3, it has 2 O at 1.74 to 1.88 Å, where Zr had 8 O at 2.15 to 2.26 Å (of which 6 O are now 2.60 to 3.05 Å away), and lies 0.6 Å off the site, and one O atom has moved 0.9 Å away from the defect's site.", "The defect's own relaxation in DD-RSH-CAM gained 0.19 eV at +1, 0.22 eV at 0, 0.11 eV at −1, 0.13 eV at −2 and 0.13 eV at −3.", "The following capture's numbers are only for information, and aren't settled, since one of its two states isn't counted as stable. At a charge of 0 the defect can capture a hole from the valence-band top, which frees 4.06 eV. The atoms then move, by 6.0 amu^½ Å in mass-weighted distance, and give 3.05 eV to phonons, so the emission peaks at 1.01 eV. Of that relaxation, 0.41 eV is the correction for the cell's size, mostly for the ions' polarisation beyond it. The motion and its forces are only those within the cell. By the forces that set off that motion, the phonons' mean energy is 45 meV, and so the Huang–Rhys factor is 67. That makes the band 0.88 eV wide at half its height in the cold, and 1.04 eV at 300 K. The two states' parabolas cross 0.08 eV up, which is the classical barrier to capture without light. Any error in DD-RSH-CAM's gap passes into these energies. This capture is at the level (+1/0), 4.06 eV above the valence-band top and 3.94 eV below the conduction-band bottom. That isn't among the levels above, since the state at a charge of 0 misses being stable by 0.34 eV where it comes nearest. In that state, with one unpaired electron and 54% of the atoms' spin on one P, it has 4 O at 1.58 to 2.25 Å, where Zr had 8 O at 2.15 to 2.26 Å (of which 4 O are now 2.60 to 3.12 Å away), and lies 0.8 Å off the site.", "The charge −2 is stable by only 0.07 eV, which is within this method's error, so it may not be stable at all. In the study in r²SCAN, the last electron at a charge of −2 and −3 is bound hardly more deeply, if at all, than one that traps itself in the perfect crystal, which gains 0.57 eV with its self-interaction avoided. So it may belong or pass to the host, and those charges may not be stable."]}, "run_times": ["HSE06 single point, with a search for lower states, in our DFT code, 2 runs (96 atoms): 385 to 798 s each on 8 vCPUs (AMD EPYC, Intel Xeon).", "HSE06 relaxation, with a search for lower states, in our DFT code, 8 runs (96 atoms): 219 to 2,535 s each on 8 vCPUs (AMD EPYC, Intel Xeon).", "HSE06 band edges of the host in our DFT code (12 atoms): 14 s on 16 vCPUs (AMD EPYC).", "HSE06 relaxation of the host's own cell in our DFT code (12 atoms): 37 s on 8 vCPUs (Intel Xeon).", "HSE06 band edges of the host in our DFT code (12 atoms): 145 s on 8 vCPUs (Intel Xeon).", "DD-RSH-CAM single point, with a search for lower states, in our DFT code, 2 runs (96 atoms): 358 to 680 s each on 8 vCPUs (AMD EPYC).", "DD-RSH-CAM relaxation, with a search for lower states, in our DFT code, 8 runs (96 atoms): 500 to 5,791 s each on 8 vCPUs (AMD EPYC, Intel Xeon).", "DD-RSH-CAM band edges of the host in our DFT code (12 atoms): 18 s on 16 vCPUs (AMD EPYC).", "DD-RSH-CAM relaxation of the host's own cell in our DFT code (12 atoms): 68 s on 8 vCPUs (AMD EPYC).", "DD-RSH-CAM band edges of the host in our DFT code (12 atoms): 216 s on 8 vCPUs (Intel Xeon).", "HSE06 single point of a reference in our DFT code, 2 runs (2 to 4 atoms): 20 to 41 s each on 8 vCPUs (AMD EPYC).", "r²SCAN single point, with a search for lower states, in our DFT code, 5 runs (96 atoms): 43 to 241 s each on 8 vCPUs (AMD EPYC, Intel Xeon).", "r²SCAN single point of a reference in our DFT code, 2 runs (2 to 4 atoms): 3 to 8 s each on 8 vCPUs (AMD EPYC).", "G₀W₀ of the host in our DFT code (12 atoms): 8 s on 16 vCPUs (AMD EPYC).", "G₀W₀ of a doped supercell in our DFT code, 3 runs (96 atoms): 86 to 292 s each on 16 vCPUs (AMD EPYC, Intel Xeon)."]}